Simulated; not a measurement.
{"formula": "ReI3", "space_group": "P2_1/m", "property": "self-trapping of a carrier as a small polaron", "of": {"carrier": "hole"}, "method": {"name": "r²SCAN+rVV10 supercell at one k-point, searched from several distortions in PBEsol, with the carrier's self-interaction avoided by taking its energy from an orbital of the distorted, neutral cell and its forces from a run with a twentieth of it, and corrected for the cell's size", "program": "VASP 6.6.1, with our DFT code for the permittivities, and pydefect 0.10.1 for the correction", "known_error": "In 34 cases in oxides and halides, of which only three were free holes, it agreed with measurement on whether a carrier traps itself."}, "notes": ["Only a few of the crystal's bonds and sites were distorted, so a trap elsewhere isn't ruled out.", "The values leave out spin–orbit coupling."], "caution": "Some of these results are doubtful; see the notes after them.", "structure": {"cell": {"a": 8.826, "b": 11.366, "c": 9.31, "beta": 109.68}, "sites": [["Re", "2e", 0.1743, 0.25, 0.364], ["Re", "4f", 0.1697, 0.1411, 0.1385], ["I", "2e", 0.1546, 0.25, 0.8694], ["I", "2e", 0.4613, 0.25, 0.5634], ["I", "2e", 0.8909, 0.25, 0.3932], ["I", "4f", 0.1535, 0.5907, 0.9832], ["I", "4f", 0.1719, 0.0082, 0.3868], ["I", "4f", 0.4758, 0.0899, 0.1947]], "relaxed_in": "r²SCAN+rVV10", "starting_structure": "a calculated one from the Materials Project"}, "values": {"trapping_energy_eV": 0.0}, "ground_state": {"method": "r²SCAN+rVV10", "program": "our DFT code", "energy_above_hull_meV_per_atom": 0, "magnetic_order": "none"}, "notes_on_the_results": {"notes": ["The supercell has 48 atoms, and its images lie 10.5 Å apart. In that cell, at one mean-value k-point, away from Γ, VASP relaxed eight starting distortions with PBEsol, and then with r²SCAN+rVV10 the three lowest that stayed localised and the likeliest that didn't. In r²SCAN+rVV10, at that k-point, the undistorted cell's highest filled orbital is 52% on I and 48% on Re, counting only what lies within spheres about the atoms.", "No self-trapped hole was found. Held on and around one Re (one with 5 I and 2 Re neighbours), it costs 0.06 eV more than a free hole at the valence-band top, and is on the verge of spreading out. So the trapping energy is given as 0, though that cost is within this method's error. A large polaron, wider than the cell, isn't ruled out.", "A starting distortion around a single atom was calculated for Re and I. A lower state may have been missed, since the starting structures covered one of the two sites of Re and two of the six sites of I.", "The remaining notes are on the crystal's structure and ground state.", "At its size, the gap in r²SCAN+rVV10 is typically 20 to 40% too narrow, by our tests, and can be under half the real one."]}, "run_times": {"this_property": ["Our DFT code, r²SCAN single point (24 atoms, 12 k-points): 35 s on 4 vCPUs (AMD EPYC).", "Our DFT code, r²SCAN single point (24 atoms, 48 k-points): 25 s on 16 vCPUs (AMD EPYC).", "Our DFT code, r²SCAN single point with band energies, 2 runs (24 atoms, 36 k-points): 25 s (bands at 15 k-points) and 80 s (bands at 71 k-points) on 16 vCPUs (AMD EPYC).", "Our DFT code, r²SCAN DFPT Γ-point phonons, permittivity and Born charges with their ground state (24 atoms, 36 k-points, further k-points of its own for the field's response): 5.8 min on 16 vCPUs (AMD EPYC).", "pydefect, finite-size charge corrections, 10 runs: 2 to 4 s each on 4 vCPUs, summing to 32 s."]}}